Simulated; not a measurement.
{"formula": "KTmSnCl6", "space_group": "P312", "property": "effective masses", "method": {"name": "r²SCAN+rVV10 without spin–orbit coupling or phonons, as the bare bands' conductivity masses, averaged over each edge's carriers at 300 K", "program": "Our DFT code and BoltzTraP2 26.3.1"}, "notes": ["A carrier's mass is the harmonic mean over directions.", "The distance to the next band is the least at one k-point, among the states within 0.1 eV of the edge.", "Spin–orbit coupling on its heavy atoms can change the masses markedly.", "Real 4f levels, which are left out, can lie within the gap, and then take the place of a band edge.", "Coordinates of k are in the reciprocal axes of the conventional cell.", "The remaining notes are on the crystal's structure and ground state.", "Tm is calculated as trivalent, with its 4f electrons held in the core, so their moment and levels are left out. Its PAW file is pslibrary's, regenerated with an added f projector that was set by agreement with VASP.", "Tm's empty 4f level may really lie below the conduction band, and narrow the gap.", "The gap in r²SCAN+rVV10 is usually too narrow, unless a real 4f level lies inside it.", "The ground state's values with spin–orbit coupling are our DFT code's without it, plus the changes that VASP finds in r²SCAN, since our DFT code can't add it with our PAW files that hold 4f electrons in the core."], "caution": "Some of these results are doubtful; see the notes after them.", "values": {"electron_mass_mₑ": 2.7, "electron_masses_by_direction_mₑ": {"in the ab plane": 2.4, "along c": 3.6}, "electron_density_of_states_mass_mₑ": 2.4, "effective_density_of_conduction_states_at_300_K_per_cm3": 9.3e+19, "conduction_bottom_at": "A", "distance_to_the_next_conduction_band_eV": 0.4, "hole_mass_mₑ": 5.7, "hole_masses_by_direction_mₑ": {"in the ab plane": 6.5, "along c": 4.6}, "hole_density_of_states_mass_mₑ": 7.2, "effective_density_of_valence_states_at_300_K_per_cm3": 4.9e+20, "valence_top_at": "near k = (0.67, −0.33, 0.23)", "distance_to_the_next_valence_band_eV": 1.37}, "structure": {"cell": {"a": 7.118, "c": 6.337}, "sites": [["K", "1a", 0, 0, 0], ["Tm", "1d", "1/3", "2/3", 0.5], ["Sn", "1f", "2/3", "1/3", 0.5], ["Cl", "6l", 0.0248, 0.3771, 0.2655]], "relaxed_in": "r²SCAN+rVV10", "starting_structure": "a calculated one from the Alexandria database"}, "ground_state": {"method": "r²SCAN+rVV10", "program": "our DFT code", "energy_above_hull_meV_per_atom": 35, "magnetic_order_without_4f_moments": "none"}, "notes_on_the_results": {"on_the_method": {"known_error": "We have no test on bands as narrow as its holes', whose masses depend strongly on the functional, and whose real carriers often hop as small polarons."}}, "run_times": {"this_property": ["Our DFT code, r²SCAN+rVV10 single point with band energies, 2 runs (9 atoms, 4×4×4 k-mesh): 14 s (bands at 1 k-point) and 24 s (bands at 37 k-points) on 4 vCPUs (Intel Xeon).", "Our DFT code, r²SCAN+rVV10 single point with band energies, 3 runs (9 atoms, 4×4×4 k-mesh): from 13 s (bands at 156 k-points) to 29 s (bands at 320 k-points) on 16 vCPUs (Intel Xeon), summing to 60 s.", "BoltzTraP2, band interpolation and Boltzmann transport (9 atoms, 3 bands, 157 irreducible k-points): 3 s on 4 vCPUs (AMD EPYC).", "Together these used 19 vCPU-minutes."]}}